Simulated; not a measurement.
{"formula": "Be2SnGeP4", "space_group": "I-4", "property": "piezoelectric response", "method": {"name": "r²SCAN, from the Berry phases and stresses of strained cells, the Born charges and the vibrations at Γ, at 0 K", "program": "dft", "known_error": "In our tests of r²SCAN on three crystals like wurtzite, d₃₃ was 2 to 20% from the measured one, and a soft crystal's coefficients, or those whose electrons' and atoms' parts largely cancel, can be much further off."}, "notes": ["The coefficients are the independent ones of one domain, in Voigt's notation, with x along a and y in the plane of a and b. e is for a held strain, and d for a free crystal.", "The values leave out spin–orbit coupling.", "The remaining notes are on the crystal's structure and ground state.", "The gap in r²SCAN is typically 20 to 30% too narrow, by our tests."], "caution": "Some of these results are doubtful; see the notes after them.", "structure": {"cell": {"a": 5.298, "c": 10.646}, "sites": [["Be", "2a", 0, 0, 0], ["Be", "2c", 0, 0.5, 0.25], ["Sn", "2b", 0, 0, 0.5], ["Ge", "2d", 0, 0.5, 0.75], ["P", "8g", 0.2121, 0.235, 0.1302]], "relaxed_in": "r²SCAN", "starting_structure": "a calculated one from the Open Quantum Materials Database"}, "values": {"largest_longitudinal_e_C_per_m2": 0.1, "largest_longitudinal_d_pC_per_N": 0.7, "largest_shear_d_pC_per_N": 1.2, "size_of_hydrostatic_d_pC_per_N": 0.0, "largest_longitudinal_g_mV_m_per_N": 6.6, "largest_thickness_coupling_k2_percent": 0.1, "largest_shear_thickness_coupling_k2_percent": 0.1, "largest_clamped_film_e31f_C_per_m2": 0.09, "largest_harvesting_figure_GPa": 0.1, "e_C_per_m2": {"e14": -0.09, "e15": -0.01, "e31": -0.02, "e36": -0.08}, "d_pC_per_N": {"d14": -1.2, "d15": -0.1, "d31": -0.2, "d36": -1.0}, "elastic_constants_GPa": {"C11": 145, "C12": 54.2, "C13": 53.4, "C33": 147, "C44": 74.4, "C66": 75.7, "C16": 0.3}}, "ground_state": {"method": "r²SCAN", "program": "dft", "energy_above_hull_meV_per_atom": 15, "magnetic_order": "none"}, "notes_on_the_results": {"notes": ["The longitudinal e is largest in size along (x, y, z) = (0.62, 0.54, 0.58), at −0.10 C/m². Of that, −0.63 comes from the electrons with the atoms held, and +0.53 from the atoms' shifts.", "A plate's most nearly longitudinal thickness vibration has a coupling k² of up to 0.1%, with the plate's normal along (x, y, z) = (0.62, 0.53, 0.58). Along it, the static permittivity with the cell held is 11.3, and the stiffness against stretching is 184 GPa. A shear thickness vibration's k² is up to 0.1%, with the normal along (x, y, z) = (0.74, 0.68, 0.00). Its motion is along (x, y, z) = (0.00, 0.00, 1.00), with an e of 0.09 C/m² in size and a stiffness at zero field of 74.4 GPa. The static permittivity along that normal is 11.3.", "In a film that its substrate holds in the plane, the transverse coefficient e₃₁,f, which is the charge on its faces for a stretch in the plane, is up to 0.09 C/m² in size, with the film's normal along (x, y, z) = (1.00, 0.00, 0.07). With that normal, e₃₁,f is +0.09 C/m² for a stretch along (x, y, z) = (0.05, 0.71, −0.70), against −0.09 for one across that. Of the +0.09, +0.53 comes from the electrons with the atoms held, and −0.44 from the atoms' shifts. The harvesting figure e₃₁,f²/ε is up to 0.1 GPa, with the normal along (x, y, z) = (1.00, 0.00, 0.07), where the film's relative permittivity is 11.3.", "In size, the largest longitudinal d is 0.7 pC/N, along (x, y, z) = (0.63, 0.52, 0.58). The largest voltage coefficient g of a plate with electrodes on its faces, which is d over the free crystal's permittivity, both along its normal, is 6.6 mV m/N, along (x, y, z) = (0.63, 0.52, 0.58). The largest shear coefficient of any cut is 1.2 pC/N in size, with the field along (x, y, z) = (0.04, 1.00, 0.00), and the shear in the plane normal to the field. The crystal isn't polar, so an equal pressure on all sides gives no polarisation.", "The electrons' and the atoms' parts largely cancel, so e and the figures that follow from it are rough."]}, "run_times": {"this_property": ["r²SCAN DFPT Γ-point phonons, permittivity and Born charges with their ground state (8 atoms, 144 k-points, further k-points of its own for the field's response): 26 s on 16 vCPUs (AMD EPYC).", "r²SCAN single point with Berry-phase polarisation, 3 runs (8 atoms, 7×7×7 k-mesh): 22 to 32 s each on 4 vCPUs (AMD EPYC), summing to 86 s.", "r²SCAN single point with Berry-phase polarisation, 2 runs (8 atoms, 7×7×7 k-mesh): 15 to 18 s each on 16 vCPUs (AMD EPYC).", "Together these used 21 vCPU-minutes."]}}